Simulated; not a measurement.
{"formula": "Ba3O2(PO4)", "space_group": "Cm", "property": "Bader charges", "method": {"name": "r²SCAN, with Bader's analysis of the density", "program": "our DFT code", "known_error": "In our tests on over 100 crystals, our DFT code's and VASP's mean charges of an element differed by 0.01 e in the median, and by about 0.3 e at most, in perchlorates, where our DFT code's match a calculation with all the electrons."}, "notes": ["Sites are numbered by element in the order of the structure's list, and are given only where an element's atoms differ by 0.05 e or more.", "A Bader charge is not an oxidation state: in a salt it's usually smaller, and in an alloy it also counts how the atoms share the space.", "Our own script averages the atoms' charges, and gives any maximum of the density on a bond between two like atoms of a non-metal or metalloid to those atoms.", "The remaining notes are on the crystal's structure and ground state.", "Where the moments lie on non-metals, the gap in r²SCAN can be far narrower than a hybrid functional's.", "r²SCAN can choose the wrong magnetic order, or give one to a crystal that really has none."], "caution": "The crystal's structure or ground state is in some doubt; see the notes after the results.", "values": {"mean_charges_e": {"Ba": 1.61, "P": 3.83, "O": -1.44}, "charges_of_unlike_sites_e": {"O1": -1.6, "O2": -1.59, "O3": -1.59, "O4": -1.6, "O5": -1.14, "O6": -1.13, "O7": -1.59, "O8": -1.6}, "mean_basin_volumes_Å3": {"Ba": 26.3, "P": 3.0, "O": 18.2}}, "structure": {"cell": {"a": 13.269, "b": 10.46, "c": 5.514, "beta": 90.54}, "sites": [["Ba", "2a", 0, 0, 0], ["Ba", "2a", 0.2146, 0, 0.5056], ["Ba", "4b", 0.0029, 0.3059, 0.4736], ["Ba", "4b", 0.2311, 0.3041, 0.9773], ["P", "2a", 0.4147, 0, 0.9303], ["P", "2a", 0.8108, 0, 0.4425], ["O", "2a", 0.4065, 0, 0.2103], ["O", "2a", 0.5258, 0, 0.8457], ["O", "2a", 0.7006, 0, 0.3462], ["O", "2a", 0.8149, 0, 0.7223], ["O", "4b", 0.1048, 0.1637, 0.757], ["O", "4b", 0.1172, 0.1618, 0.2162], ["O", "4b", 0.3616, 0.1206, 0.8239], ["O", "4b", 0.3652, 0.3789, 0.3453]], "relaxed_in": "r²SCAN", "starting_structure": "a calculated one from the Alexandria database"}, "ground_state": {"method": "r²SCAN", "program": "our DFT code", "energy_above_hull_meV_per_atom": 115, "magnetic_order": "antiferromagnetic"}, "notes_on_the_results": {"notes": ["The remaining notes are on the crystal's structure and ground state.", "The crystal's relaxation began in space group Cmc2_1 with 20 atoms in the primitive cell, and didn't keep that symmetry.", "Against the structure on which the magnetic orders were first compared, the lowest one's relaxation strains the crystal by up to 1.1% and shifts atoms by up to 0.12 Å."]}, "run_times": {"this_property": ["Our DFT code, r²SCAN single point with Bader charges (40 atoms, 128 k-points, spin-polarised): 12 min on 16 vCPUs (AMD EPYC)."]}}